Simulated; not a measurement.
{"formula": "TaSeO5", "space_group": "P1", "property": "piezoelectric response", "method": {"name": "r²SCAN, from the Berry phases and stresses of strained cells, the Born charges and the vibrations at Γ, at 0 K", "program": "dft", "known_error": "In our tests of r²SCAN on three crystals like wurtzite, d₃₃ was 2 to 20% from the measured one, and a soft crystal's coefficients, or those whose electrons' and atoms' parts largely cancel, can be much further off."}, "notes": ["The coefficients are the independent ones of one domain, in Voigt's notation, with x along a and y in the plane of a and b. e is for a held strain, and d for a free crystal. Both change sign in the inverted crystal.", "The values leave out spin–orbit coupling.", "The remaining notes are on the crystal's structure and ground state.", "In a wide-gap oxide of Ti, V, Nb, Ta, Mo or W, the gap in r²SCAN is typically 0 to 15% below the measured edge of absorption, by our tests."], "caution": "Some of these results are doubtful; see the notes after them.", "structure": {"cell": {"a": 5.283, "b": 6.853, "c": 7.199, "alpha": 104.32, "beta": 111.78, "gamma": 104.52}, "sites": [["Ta", "1a", 0, 0, 0], ["Ta", "1a", 0.4033, 0.5065, 0.5097], ["Se", "1a", 0.4036, 0.1203, 0.7352], ["Se", "1a", 0.5758, 0.8408, 0.2468], ["O", "1a", 0.1109, 0.5727, 0.5155], ["O", "1a", 0.2239, 0.1607, 0.8874], ["O", "1a", 0.229, 0.2152, 0.2868], ["O", "1a", 0.272, 0.833, 0.0527], ["O", "1a", 0.5104, 0.3721, 0.7348], ["O", "1a", 0.4649, 0.6073, 0.276], ["O", "1a", 0.7304, 0.053, 0.4652], ["O", "1a", 0.7217, 0.1501, 0.9455], ["O", "1a", 0.7427, 0.7656, 0.7288], ["O", "1a", 0.789, 0.8129, 0.1313]], "relaxed_in": "r²SCAN", "starting_structure": "a calculated one from the Alexandria database"}, "values": {"largest_longitudinal_e_C_per_m2": 0.74, "largest_longitudinal_d_pC_per_N": null, "largest_shear_d_pC_per_N": null, "size_of_hydrostatic_d_pC_per_N": null, "largest_longitudinal_g_mV_m_per_N": null, "largest_thickness_coupling_k2_percent": 8.5, "largest_shear_thickness_coupling_k2_percent": null, "largest_clamped_film_e31f_C_per_m2": 0.95, "largest_harvesting_figure_GPa": 6.2, "e_C_per_m2": {"e11": -0.44, "e12": 0.04, "e13": -0.35, "e14": -0.04, "e15": 0.37, "e16": -0.05, "e21": -0.04, "e22": 0.22, "e23": -0.21, "e24": 0.03, "e25": -0.08, "e26": -0.19, "e31": -0.25, "e32": -0.36, "e33": 0.39, "e34": 0.26, "e35": -0.17, "e36": -0.14}, "d_pC_per_N": null}, "ground_state": {"method": "r²SCAN", "program": "dft", "energy_above_hull_meV_per_atom": 88, "magnetic_order": "none"}, "notes_on_the_results": {"notes": ["Elastic constants, with the atoms free and no field: C₁₁ = 61.7, C₁₂ = 22.4, C₁₃ = 11.0, C₂₂ = 92.1, C₂₃ = 37.4, C₃₃ = 101, C₄₄ = 70.7, C₅₅ = 14.7 and C₆₆ = 9.0 GPa, among others.", "The longitudinal e is largest in size along (x, y, z) = (−0.66, 0.16, 0.73), at +0.74 C/m². Of that, +0.02 comes from the electrons with the atoms held, and +0.72 from the atoms' shifts, to which the vibration at 59 cm⁻¹ (47% Ta, 29% O and 24% Se, by kinetic energy) gives +0.38.", "A plate's most nearly longitudinal thickness vibration has a coupling k² of up to 8.5%, with the plate's normal along (x, y, z) = (−0.78, 0.18, 0.60). Along it, the static permittivity with the cell held is 13.9, and the stiffness against stretching is 49 GPa. A shear thickness vibration's k² is too unsure to count as a result, since a small error in the forces would change it by more than a quarter.", "In a film that its substrate holds in the plane, the transverse coefficient e₃₁,f, which is the charge on its faces for a stretch in the plane, is up to 0.95 C/m² in size, with the film's normal along (x, y, z) = (0.96, 0.25, −0.09). With that normal, e₃₁,f is −0.95 C/m² for a stretch along (x, y, z) = (−0.03, 0.44, 0.90), against +0.30 for one across that. Of the −0.95, +0.24 comes from the electrons with the atoms held, and −1.19 from the atoms' shifts. The harvesting figure e₃₁,f²/ε is up to 6.2 GPa, with the normal along (x, y, z) = (0.96, 0.26, −0.10), where the film's relative permittivity is 16.3.", "The strain coefficients d are too unsure to count one by one, since together they would change by more than a quarter with C₁₁, C₂₂, … C₆₆ each 1 GPa stiffer and the vibrations stiffer by their likely error. Most of that change comes from the elastic constants. So stiffened, the largest longitudinal d would be 36.3 pC/N, a plate's largest voltage coefficient g would be 260 mV m/N and the largest shear coefficient would be 56.1 pC/N. The hydrostatic coefficient is too unsure to count as a result, since a small error in the forces would change it by more than a quarter.", "Those oversensitive figures came out as follows: the shear k² 18.9%, the largest longitudinal d 58.8 pC/N, a plate's largest g 388.5 mV m/N, the largest shear coefficient 100.2 pC/N and the hydrostatic coefficient 16.5 pC/N."]}, "run_times": {"this_property": ["r²SCAN DFPT Γ-point phonons, permittivity and Born charges with their ground state (14 atoms, 48 k-points, further k-points of its own for the field's response): 2.9 min on 4 vCPUs (Intel Xeon Platinum 8488C).", "r²SCAN single point with Berry-phase polarisation, 13 runs (14 atoms, 80 k-points): 17 to 49 s each on 4 vCPUs, summing to 7.2 min.", "Together these used 40 vCPU-minutes."]}}